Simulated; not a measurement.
{"formula": "K2CrMoN4", "space_group": "P1", "property": "effective masses", "method": {"name": "r²SCAN without spin–orbit coupling or phonons, as the bare bands' conductivity masses, averaged over each edge's carriers at 300 K", "program": "The DFT code and BoltzTraP2 26.3.1", "known_error": "We have no test on magnets, whose masses depend strongly on the functional."}, "notes": ["A carrier's mass is the harmonic mean over directions.", "The distance to the next band is the least at one k-point, among the states within 0.1 eV of the edge.", "The moments are held in their order, which a real crystal may have lost at 300 K. Another order, even of nearly the same energy, can halve or double a heavy mass.", "The remaining notes are on the crystal's structure and ground state.", "r²SCAN can choose the wrong magnetic order, or give one to a crystal that really has none."], "caution": "Some of these results are doubtful; see the notes after them.", "structure": {"cell": {"a": 5.684, "b": 5.686, "c": 5.725, "alpha": 61.07, "beta": 60.96, "gamma": 60.06}, "sites": [["K", "1a", 0, 0, 0], ["K", "1a", 0.2511, 0.2482, 0.2351], ["Cr", "1a", 0.5045, 0.4962, 0.4945], ["Mo", "1a", 0.7562, 0.7474, 0.7378], ["N", "1a", 0.1368, 0.5652, 0.5564], ["N", "1a", 0.5173, 0.7263, 0.6196], ["N", "1a", 0.6842, 0.1276, 0.6681], ["N", "1a", 0.689, 0.565, 0.1219]], "relaxed_in": "r²SCAN", "starting_structure": "a calculated one from the Open Quantum Materials Database"}, "values": {"electron_mass_mₑ": 0.92, "electron_masses_by_direction_mₑ": {"at 5° from [101]": 0.75, "at 18° from [1−10]": 0.89, "at 19° from [11−1]": 1.2}, "electron_density_of_states_mass_mₑ": 1.3, "effective_density_of_conduction_states_at_300_K_per_cm3": 3.7e+19, "distance_to_the_next_conduction_band_of_its_spin_eV": 0.05, "hole_mass_mₑ": 1.2, "hole_masses_by_direction_mₑ": {"at 16° from the normal to the ab plane": 0.64, "at 18° from a": 2.2, "at 17° from the normal to the ac plane": 2.4}, "hole_density_of_states_mass_mₑ": 2.3, "effective_density_of_valence_states_at_300_K_per_cm3": 9e+19, "distance_to_the_next_valence_band_of_its_spin_eV": 0.21}, "ground_state": {"method": "r²SCAN", "program": "dft", "energy_above_hull_meV_per_atom": 40, "magnetic_order": "antiferromagnetic"}, "notes_on_the_results": {"notes": ["The gap of these bands, 0.25 eV, is well under HSE06's, 1.28, but HSE06 can overstate the gaps of such compounds, so either may be the nearer.", "The real crystal may be a metal, without these band edges.", "The magnetic cell is twice as large as the crystal's primitive cell. That folds the bands, so the next band can be the same one, brought from another wavevector.", "The remaining notes are on the crystal's structure and ground state.", "The crystal's relaxation began in space group I-4 with 8 atoms in the primitive cell, and didn't keep that symmetry.", "Calculated moments can open a gap as narrow as this crystal's in one that is really a metal, as r²SCAN's do in TaSe₂, though a real gap may also be wider."]}, "run_times": {"this_property": ["r²SCAN single point with band energies, 6 runs (16 atoms, 168 k-points, spin-polarised): from 19 s (bands at 1 k-point) to 1.8 min (bands at 320 k-points) on 16 vCPUs, summing to 6.6 min.", "BoltzTraP2, band interpolation and Boltzmann transport (16 atoms, 12 bands, 638 irreducible k-points): 9 s on 4 vCPUs (Intel Xeon).", "Together these used 1.8 vCPU-hours."]}}